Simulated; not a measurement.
{"formula": "AgV2(P2O7)2", "space_group": "P-1", "property": "surface energy and work function", "of": {"face": "(0 0 1)", "termination": "half a plane of AgV, with O at 0.77 Å beneath it as cut"}, "method": {"name": "r²SCAN on a slab", "program": "dft", "known_error": "In our r²SCAN tests on four faces of Fe and Ni, work functions were 0.25 to 1.0 eV too low, and Fe's mean surface energy matched measurement; other magnets' are untested."}, "notes": ["The slab was started in the crystal's magnetic order, and no other was tried at the face.", "The surface stress is rough: in our test on one face of a metal, it went from 0.8 to 1.9 N/m with the mesh and the thickness.", "The moments are sizes, for each element's outermost atoms, however deep those lie. Each is within a sphere whose radius is about 0.4 of its atom's shortest bond, so a change in that bond at the face changes the value by that alone.", "The cut leaves half of one plane on each side, and a face that ends in a whole plane can have very different values.", "The slab's atoms weren't shaken in DFT, so any distortion that orders the orbitals at the face may have been missed. In our tests with a U on six faces whose ions have a choice of orbitals, shaking lowered two surface energies, by 12 and 23%.", "The slab is bare and stoichiometric. A learned potential (PET-OMat) chose its cut and starting positions, from which r²SCAN relaxed it. A reconstruction may have been missed, and no other thickness was tried.", "The remaining notes are on the crystal's structure and ground state.", "Without a U, r²SCAN can turn an insulating oxide or halide with moments into a metal.", "r²SCAN can give a metal moments that are too large, or that the real one lacks, and can choose the wrong order."], "caution": "Some of these results are doubtful; see the notes after them.", "structure": {"cell": {"a": 4.798, "b": 6.962, "c": 7.953, "alpha": 91, "beta": 93.95, "gamma": 105.2}, "sites": [["Ag", "1a", 0, 0, 0], ["V", "1b", 0, 0, 0.5], ["V", "1e", 0.5, 0.5, 0], ["P", "2i", 0.0099, 0.6253, 0.7538], ["P", "2i", 0.3788, 0.7647, 0.302], ["O", "2i", 0.1015, 0.8018, 0.6462], ["O", "2i", 0.1529, 0.3298, 0.0965], ["O", "2i", 0.1782, 0.9011, 0.3085], ["O", "2i", 0.2101, 0.5473, 0.3595], ["O", "2i", 0.2656, 0.5463, 0.8106], ["O", "2i", 0.3619, 0.1779, 0.5696], ["O", "2i", 0.4561, 0.7422, 0.1214]], "relaxed_in": "r²SCAN", "starting_structure": "a guess, made by putting other elements into another crystal's structure, and relaxing or resizing it with learned potentials", "slab": {"atoms": 84, "thickness_A": 15.9, "surface_cell": {"a": 7.35, "b": 9.43, "gamma": 68.5}}}, "values": {"surface_energy_J_per_m2": 1.27, "work_function_eV": 5.03, "tensile_surface_stress_averaged_over_directions_N_per_m": -0.1, "outer_atoms_move_out_from_slab_middle_A": {"Ag": -0.45, "V": -0.55}, "moment_within_spheres_of_topmost_atoms_μB": {"V": 1.3}, "their_moment_within_spheres_in_the_crystal_μB": {"V": 1.22}}, "ground_state": {"method": "r²SCAN", "program": "dft", "energy_above_hull_meV_per_atom": 0, "magnetic_order": "ferromagnetic"}, "notes_on_the_results": {"notes": ["The cut breaks 9.3 V–O (1.90 to 1.99 Å) and 3.1 Ag–O (2.32 Å) bonds per nm², besides 6.2 Ag–O (2.70 to 2.99 Å) contacts, for the two new faces together.", "In r²SCAN+U (U = 1 eV on V) the crystal has a gap of 0.35 eV. Here it's relaxed and cut without the U, which our slabs keep only for closed shells, or for magnets with a clear gap. The slab's d or f electrons may still have settled in other orbitals than the crystal's, which isn't checked directly.", "The remaining notes are on the crystal's structure and ground state.", "The ground state's Fermi level lies about 0.7 eV above a gap of about 0.4 eV, with 3 electrons between them for every 21 atoms, and about 0.2 eV below a gap of about 0.3 eV, with 1 hole between them for every 21 atoms."]}, "run_times": {"this_property": ["The learned potential PET-OMat, first guess at the structure, which DFT may not use (21 atoms): 10 s on 4 vCPUs (AMD EPYC).", "The learned potential PET-OMat, screening and relaxations of candidate slabs, 3 runs (at most 96 atoms): from 5.0 min (1 face) to 10 min (13 faces) on 16 vCPUs (AMD EPYC), summing to 21 min.", "r²SCAN relaxation in a fixed cell, 4 runs (spin-polarised, cell with vacuum): from 14 min (84 atoms, 20 k-points, 12 steps) to 17 min (63 atoms, 32 k-points, 16 steps) on 16 vCPUs (Intel Xeon), summing to 63 min.", "r²SCAN single point, 8 runs (spin-polarised): from 2.7 min (21 atoms, 936 k-points) to 15 min (63 atoms, 72 k-points, cell with vacuum) on 16 vCPUs (Intel Xeon), summing to 66 min.", "Together these used 40 vCPU-hours.", "These runs were for 4 cuts of its faces together."]}}